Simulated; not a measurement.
{"formula": "Na2BiInCl6", "space_group": "R3", "property": "band gap", "method": {"name": "HSE06, without phonons or spin–orbit coupling, but for the values that name the coupling", "program": "dft", "known_error": "In our tests on 56 compounds of Tl, Pb or Bi, HSE06 without spin–orbit coupling missed the measured gap by 0.5 eV on average, and was usually too wide."}, "notes": ["HSE06's band edges were sought on its k-mesh, at points where the ground state's bands lie at or near their edges, and where its own levels pointed to a narrower gap. So a place that symmetry doesn't fix is usually taken from those bands, and is only rough.", "The change that spin–orbit coupling makes to the gap is from HSE06 made self-consistent with it.", "In our tests on 16 gaps under 4 eV, HSE06 with the coupling was 0.2 eV narrower than measured on average, and it can be 1 eV narrower in an ionic crystal.", "Coordinates of k are in the reciprocal axes of the conventional cell."], "values": {"band_gap_eV": 3.83, "gap_type": "indirect", "valence_top_at": "Γ", "conduction_bottom_at": "near k = (0, 0.33, 0.5)", "least_direct_gap_eV": 3.89, "least_direct_gap_at": "zone-boundary point k = (0, 0.5, 1)", "band_gap_with_spin_orbit_eV": 2.67, "gap_type_with_spin_orbit": "indirect, but nearly direct", "least_direct_gap_with_spin_orbit_eV": 2.69}, "structure": {"cell": {"a": 7.153, "c": 19.02}, "sites": [["Na", "3a", 0, 0, 0], ["Na", "3a", 0, 0, 0.4824], ["Bi", "3a", 0, 0, 0.6805], ["In", "3a", 0, 0, 0.2023], ["Cl", "9b", 0.0144, 0.3459, 0.7509], ["Cl", "9b", 0.0212, 0.6025, 0.2548]], "relaxed_in": "r²SCAN+rVV10", "starting_structure": "a calculated one from the Alexandria database"}, "ground_state": {"method": "r²SCAN+rVV10", "program": "dft", "energy_above_hull_meV_per_atom": 75, "band_gap_eV": 3.34, "band_gap_with_spin_orbit_eV": 2.21, "magnetic_order": "none"}, "run_times": {"this_property": ["HSE06 single point with band energies, 2 runs (10 atoms): 11 s (16 k-points, bands at 3 k-points) and 31 s (25 k-points, bands at 5 k-points) on 16 vCPUs.", "HSE06+SOC single point with band energies (10 atoms, 16 k-points, bands at 3 k-points): 4.4 min on 16 vCPUs (Intel Xeon).", "Together these used 82 vCPU-minutes."]}}